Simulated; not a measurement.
{"material": "amorphous SiO₂/largely crystalline HfO₂ with an oxide layer of 75% Sc and 25% Ba", "family": "dipole layers between amorphous silica and largely crystalline hafnia", "design": {"dopant": "Ba", "codopant": "Sc", "share": 75}, "added_cations_1e14_per_cm2": {"Ba": 1.81, "Sc": 5.44}, "method": "Learned potentials made this structure. NEP89 quenched the two films, and PET-MAD relaxed them, and then, with every mass set to 25 u, melted the middle of the stack at 5000 K, held it at 3200 K for 4.5 ps, cooled it to 1400 K in 9 ps and then to 100 K, and relaxed it. r²SCAN at 500 eV (PAW, Γ point, dipole correction) then relaxed it for up to 12 steps, towards 0.12 eV/Å. Atoms tagged 0 stayed where the potentials put them, and those tagged 2 moved as one body. The undoped stacks' and crystalline oxides' values were calculated beforehand in the DFT code, with the same PAW files. A threshold shift is the vacuum step of a blank, which is the same stack with a layer of HfO₂, less this stack's.", "check_against_measurements": "This method missed its check: for six elements, differences between mean shifts were 0.32 V off, where 0.25 was allowed and predicting no change gives 0.44. That supports a large change's direction, and not its size. The other quantities are unchecked. No measured shift was compared for Ba. Measured with Sc alone, in other stacks: −0.05 V for a whole film of its oxide, with fixed charge taken out (Adachi et al., ECS Transactions 11(4), 157, 2007).", "limits": "There is no silicon channel, gate metal or fixed charge, and the layer was put at the interface by hand. The potentials have no explicit long-range electrostatics. PET-MAD's energies favour large dipoles more than r²SCAN's do, so it probably exaggerates differences between layers. The slab's free faces can set its gap. The melt's height is fixed by an assumed volume for each oxide, which the added thickness mostly repeats.", "note": "This is one small glass. Its step scatters from glass to glass by 0.6 to 1.2 V, depending on the layer, so only the mean of many is a prediction. A state's shares are as the DFT code divides it among the atoms, and another division would give other shares.", "zero_of_the_shifts": "The blank only adds HfO₂ to HfO₂, which should shift nothing, yet its vacuum step lies 0.26 ± 0.05 V from that of the stack with no layer, for an unknown cause. So the zero of these shifts is unsure by about that much, and those from the blank were mostly more negative than the measured ones.", "threshold_shift_of_all_cells_V": {"mean": -0.555, "standard_error": 0.081, "cells": 128, "mean_from_the_stack_with_no_layer": -0.291}, "r2SCAN": {"vacuum_step_hafnia_less_silica_eV": -0.844, "slab_gap_eV": 4.234, "highest_filled_state_shares": {"Si": 0.01, "O": 0.93, "Hf": 0.01, "Sc": 0.05, "Ba": 0.0}, "lowest_empty_state_shares": {"Si": 0.04, "O": 0.47, "Hf": 0.37, "Sc": 0.11, "Ba": 0.01}, "threshold_shift_V": -1.009, "largest_force_left_eV_per_angstrom": 0.084, "dopants": {"Ba": {"effective_coordination_number": 5.24, "oxygen_bond_angstrom": 2.629, "share_of_its_oxygens_on_Si": 0.73, "share_of_its_oxygens_on_Hf": 0.27}, "Sc": {"effective_coordination_number": 4.08, "oxygen_bond_angstrom": 2.019, "share_of_its_oxygens_on_Si": 0.55, "share_of_its_oxygens_on_Hf": 0.45}}, "Si_O_Si_bridges": 41, "oxygens_on_one_Si": 14, "O_O_bonds": 0}, "structure_from_the_learned_potentials": {"cell_angstrom": [10.5, 10.5, 29.0], "elements": "Si Si Si O O O O O Si O O O O O O O O O Si O Si O O O Si O O O O O Si O Si O O Si Si O Si Si Si O O O Si O O O Si O O Si O Si Si O O O O O O O O Si O O O Si Si O Si Si Hf O O Hf Hf O Hf O O O O O O Hf O Hf O Hf Hf O O Hf Hf O O O O Hf O O Hf O O O O Hf Hf Hf O Hf O O O O O Hf O O O O O Hf O Hf Hf O Hf O O O Hf O Hf O O O O O Hf O O O O O O Sc Sc O O Sc O O Sc O O O Ba Ba O Sc Sc", "tags": "1010001100100101101101001010101101011000111101100110110100011001010110001221222122211212222212121222111211211122111121211121212211112222212111211111111111111111111", "positions_angstrom": [[7.105, 10.115, 13.088], [5.356, 6.507, 5.893], [5.573, 1.572, 9.192], [4.18, 5.397, 5.732], [1.628, 4.806, 5.66], [1.114, 8.47, 7.827], [4.914, 2.487, 10.365], [2.571, 3.925, 12.179], [8.049, 5.33, 6.105], [6.78, 2.412, 8.558], [6.868, 0.717, 14.23], [6.089, 2.103, 6.041], [2.906, 4.525, 7.956], [8.559, 4.118, 14.513], [0.042, 10.028, 6.028], [6.596, 4.588, 10.255], [5.109, 4.103, 12.434], [6.75, 5.894, 5.3], [2.979, 5.527, 9.195], [5.796, 9.692, 12.086], [1.043, 8.726, 6.235], [5.278, 8.193, 9.87], [2.514, 9.02, 5.676], [9.442, 9.755, 8.361], [0.546, 1.143, 9.596], [4.476, 9.098, 7.579], [0.987, 3.354, 14.661], [7.927, 3.803, 6.613], [3.04, 8.477, 16.26], [8.487, 1.21, 6.81], [8.089, 4.458, 10.87], [1.605, 2.263, 10.238], [0.017, 8.71, 8.985], [9.907, 6.856, 13.434], [3.513, 2.834, 6.019], [8.938, 1.646, 11.852], [3.766, 3.621, 13.261], [0.571, 7.324, 5.574], [4.574, 1.642, 6.392], [4.758, 7.742, 8.413], [1.428, 3.8, 11.041], [9.734, 1.412, 10.459], [6.07, 0.139, 9.722], [6.207, 5.96, 15.991], [0.358, 5.767, 6.014], [8.047, 2.96, 11.522], [0.873, 9.974, 9.895], [5.62, 6.753, 7.476], [9.351, 6.058, 8.539], [1.651, 5.108, 10.048], [9.004, 4.866, 9.565], [4.083, 9.208, 5.998], [4.195, 5.119, 10.15], [0.108, 7.242, 14.839], [9.804, 0.37, 7.232], [9.852, 7.344, 9.479], [4.896, 7.964, 5.274], [0.142, 5.61, 7.634], [4.504, 1.344, 7.997], [7.708, 8.489, 10.672], [0.982, 5.908, 15.076], [0.369, 1.413, 7.937], [4.37, 0.25, 5.575], [5.204, 4.069, 10.827], [9.456, 5.36, 5.278], [3.326, 9.454, 13.81], [3.315, 7.041, 8.58], [2.306, 9.287, 15.027], [6.325, 9.256, 10.563], [8.207, 6.273, 7.425], [3.06, 4.377, 6.333], [7.349, 2.369, 7.022], [2.63, 7.561, 17.976], [9.817, 5.16, 23.67], [6.32, 7.967, 23.725], [7.978, 9.938, 19.517], [1.07, 9.118, 23.294], [9.819, 10.41, 23.671], [8.067, 3.868, 23.299], [1.062, 1.053, 18.16], [1.069, 7.648, 21.904], [1.067, 5.124, 21.712], [2.817, 5.16, 23.666], [9.94, 3.767, 19.796], [6.157, 9.083, 19.596], [2.819, 1.285, 22.196], [9.624, 1.664, 13.335], [8.07, 9.117, 23.299], [6.315, 2.718, 23.726], [6.318, 1.281, 22.201], [1.068, 3.868, 23.294], [8.066, 2.397, 21.912], [2.856, 3.796, 19.684], [2.819, 6.534, 22.196], [8.198, 5.02, 19.581], [4.577, 10.374, 21.713], [3.037, 9.018, 19.329], [2.819, 7.97, 23.721], [4.574, 5.125, 21.714], [4.569, 3.868, 23.296], [1.007, 3.544, 17.838], [2.788, 6.384, 20.015], [2.692, 2.263, 18.38], [8.069, 7.647, 21.91], [7.993, 0.837, 18.068], [9.785, 8.971, 19.85], [8.068, 5.121, 21.716], [9.849, 7.568, 18.323], [1.035, 10.121, 19.57], [5.018, 4.489, 16.351], [4.571, 7.649, 21.908], [9.816, 1.282, 22.198], [2.79, 0.988, 20.098], [9.514, 1.954, 16.262], [8.121, 8.586, 17.926], [6.251, 2.771, 16.201], [8.068, 10.372, 21.716], [6.397, 2.101, 18.228], [6.318, 5.158, 23.673], [7.935, 3.346, 18.515], [5.304, 3.82, 18.42], [3.903, 5.88, 17.641], [1.067, 10.374, 21.712], [9.755, 2.231, 18.346], [9.822, 7.97, 23.722], [4.602, 10.234, 19.678], [4.572, 9.118, 23.296], [1.066, 2.397, 21.904], [1.085, 4.908, 19.541], [0.944, 8.771, 17.994], [6.274, 1.177, 20.076], [9.866, 6.302, 20.037], [6.32, 6.532, 22.2], [4.569, 2.399, 21.906], [9.818, 6.533, 22.197], [6.319, 10.408, 23.674], [2.82, 10.411, 23.664], [3.765, 4.505, 14.657], [2.816, 2.72, 23.72], [6.331, 5.925, 20.017], [4.46, 5.212, 19.574], [9.816, 0.994, 20.007], [9.819, 2.72, 23.723], [8.441, 6.01, 17.9], [9.575, 7.464, 16.062], [1.864, 0.299, 15.473], [0.024, 3.922, 11.765], [1.845, 4.381, 16.024], [8.412, 7.47, 12.239], [4.529, 1.033, 18.077], [3.345, 3.087, 16.693], [0.418, 1.529, 14.913], [7.662, 8.696, 13.631], [8.017, 0.319, 11.93], [7.612, 7.177, 16.493], [3.771, 2.039, 13.468], [1.064, 6.215, 17.961], [8.256, 5.55, 12.023], [4.579, 0.721, 15.404], [3.327, 0.22, 11.731], [0.923, 8.589, 14.569], [10.116, 4.697, 13.599], [7.966, 2.407, 15.005]]}, "structure_after_r2SCAN": {"cell_angstrom": [10.5, 10.5, 29.0], "elements": "Si Si Si O O O O O Si O O O O O O O O O Si O Si O O O Si O O O O O Si O Si O O Si Si O Si Si Si O O O Si O O O Si O O Si O Si Si O O O O O O O O Si O O O Si Si O Si Si Hf O O Hf Hf O Hf O O O O O O Hf O Hf O Hf Hf O O Hf Hf O O O O Hf O O Hf O O O O Hf Hf Hf O Hf O O O O O Hf O O O O O Hf O Hf Hf O Hf O O O Hf O Hf O O O O O Hf O O O O O O Sc Sc O O Sc O O Sc O O O Ba Ba O Sc Sc", "tags": "1010001100100101101101001010101101011000111101100110110100011001010110001221222122211212222212121222111211211122111121211121212211112222212111211111111111111111111", "positions_angstrom": [[6.998, 10.112, 13.134], [5.356, 6.507, 5.893], [5.572, 1.579, 9.191], [4.18, 5.397, 5.732], [1.628, 4.806, 5.66], [1.114, 8.47, 7.827], [4.895, 2.501, 10.347], [2.484, 4.002, 12.111], [8.049, 5.33, 6.105], [6.78, 2.412, 8.558], [6.748, 0.776, 14.198], [6.089, 2.103, 6.041], [2.906, 4.525, 7.956], [8.434, 4.255, 14.458], [0.042, 10.028, 6.028], [6.575, 4.6, 10.236], [5.052, 4.132, 12.408], [6.75, 5.894, 5.3], [2.956, 5.537, 9.184], [5.725, 9.711, 12.081], [1.043, 8.726, 6.235], [5.254, 8.204, 9.87], [2.514, 9.02, 5.676], [9.442, 9.755, 8.361], [0.524, 1.135, 9.591], [4.476, 9.098, 7.579], [0.818, 3.482, 14.596], [7.927, 3.803, 6.613], [2.868, 8.596, 16.17], [8.487, 1.21, 6.81], [8.078, 4.394, 10.82], [1.559, 2.284, 10.212], [0.017, 8.71, 8.985], [9.757, 6.993, 13.283], [3.513, 2.834, 6.019], [8.873, 1.591, 11.838], [3.662, 3.69, 13.191], [0.571, 7.324, 5.574], [4.574, 1.642, 6.392], [4.758, 7.742, 8.413], [1.354, 3.829, 10.978], [9.714, 1.326, 10.479], [6.075, 0.151, 9.733], [5.986, 6.127, 15.803], [0.358, 5.767, 6.014], [7.967, 2.871, 11.417], [0.88, 9.969, 9.88], [5.62, 6.753, 7.476], [9.351, 6.058, 8.539], [1.601, 5.142, 9.998], [8.983, 4.839, 9.524], [4.083, 9.208, 5.998], [4.17, 5.132, 10.138], [-0.043, 7.377, 14.691], [9.804, 0.37, 7.232], [9.83, 7.35, 9.458], [4.896, 7.964, 5.274], [0.142, 5.61, 7.634], [4.504, 1.344, 7.997], [7.639, 8.449, 10.734], [0.841, 6.053, 14.897], [0.369, 1.413, 7.937], [4.37, 0.25, 5.575], [5.182, 4.082, 10.806], [9.456, 5.36, 5.278], [3.199, 9.535, 13.726], [3.315, 7.041, 8.58], [2.157, 9.401, 14.926], [6.283, 9.267, 10.578], [8.207, 6.273, 7.425], [3.06, 4.377, 6.333], [7.349, 2.369, 7.022], [2.381, 7.683, 17.866], [9.547, 5.28, 23.506], [6.05, 8.087, 23.562], [7.71, 10.067, 19.335], [0.801, 9.238, 23.131], [9.549, 10.53, 23.507], [7.798, 3.988, 23.135], [0.806, 1.176, 17.995], [0.799, 7.768, 21.74], [0.797, 5.244, 21.548], [2.548, 5.281, 23.502], [9.68, 3.922, 19.646], [5.888, 9.214, 19.39], [2.549, 1.405, 22.032], [9.526, 1.747, 13.314], [7.801, 9.237, 23.135], [6.046, 2.838, 23.562], [6.048, 1.401, 22.037], [0.798, 3.988, 23.13], [7.796, 2.517, 21.749], [2.605, 3.937, 19.532], [2.55, 6.654, 22.032], [7.93, 5.19, 19.404], [4.307, 10.494, 21.549], [2.771, 9.157, 19.206], [2.55, 8.091, 23.557], [4.304, 5.245, 21.55], [4.299, 3.988, 23.132], [0.767, 3.67, 17.71], [2.521, 6.524, 19.85], [2.442, 2.391, 18.237], [7.8, 7.767, 21.746], [7.733, 0.983, 17.908], [9.511, 9.109, 19.657], [7.798, 5.241, 21.552], [9.586, 7.702, 18.136], [0.775, 10.249, 19.403], [4.825, 4.646, 16.226], [4.301, 7.769, 21.744], [9.547, 1.402, 22.035], [2.522, 1.125, 19.94], [9.306, 2.102, 16.17], [7.872, 8.747, 17.698], [6.051, 2.928, 16.066], [7.798, 10.492, 21.552], [6.149, 2.245, 18.089], [6.048, 5.278, 23.509], [7.677, 3.487, 18.397], [5.088, 3.968, 18.3], [3.664, 6.006, 17.486], [0.797, 10.494, 21.548], [9.498, 2.382, 18.229], [9.552, 8.09, 23.558], [4.342, 10.37, 19.52], [4.302, 9.238, 23.133], [0.797, 2.517, 21.741], [0.826, 5.041, 19.387], [0.707, 8.888, 17.84], [6.013, 1.296, 19.92], [9.602, 6.446, 19.861], [6.05, 6.652, 22.036], [4.299, 2.519, 21.743], [9.548, 6.653, 22.034], [6.049, 10.528, 23.511], [2.55, 10.531, 23.501], [3.618, 4.621, 14.537], [2.547, 2.84, 23.556], [6.068, 6.076, 19.869], [4.205, 5.347, 19.42], [9.554, 1.123, 19.854], [9.549, 2.84, 23.56], [8.161, 6.174, 17.717], [9.402, 7.568, 15.897], [1.75, 0.418, 15.378], [-0.067, 3.922, 11.667], [1.64, 4.558, 15.959], [8.09, 7.376, 12.337], [4.271, 1.183, 17.938], [3.131, 3.255, 16.587], [0.273, 1.658, 14.911], [7.414, 8.667, 13.77], [8.01, 0.226, 12.004], [7.401, 7.363, 16.231], [3.656, 2.11, 13.391], [0.823, 6.326, 17.784], [8.237, 5.45, 12.008], [4.432, 0.807, 15.328], [3.251, 0.268, 11.666], [0.764, 8.734, 14.453], [9.982, 4.782, 13.488], [7.79, 2.549, 14.921]]}, "run_times": ["melt and quench of 2 cells with the learned potential PET-MAD, 64 runs (163 atoms): 2,089 to 5,390 s each on 4 vCPUs (AMD EPYC, Intel Xeon).", "r²SCAN relaxation, 128 runs (163 atoms): 116 to 1,160 s each on 16 vCPUs (AMD EPYC, Intel Xeon).", "HSE06 single point, 4 runs (163 atoms): 442 to 1,558 s each on 16 vCPUs (AMD EPYC, Intel Xeon)."]}